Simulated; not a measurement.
{"film": "amorphous InGaZnO₄ (cooled at 3 K/ps)", "defect": "one added H", "series": "Added H atoms in amorphous InGaZnO₄ (cooled at 3 K/ps), from site to site", "method": "Plane-wave PAW DFT in our DFT code, at the one k-point (¼, ¼, ¼) and at the film's own fixed lattice. r²SCAN found the structures, with the middle of a smooth cutoff at 330 eV in the searches and then at 540 eV. HSE06, DD-PBE0 and HISS are single points at those structures, at 510 eV. DD-PBE0 has 1/ε∞ = 0.275 of exact exchange, by the film's calculated ε∞, and HISS is a double range-separated hybrid. An even number of electrons was relaxed without spin, and then tested for a lower magnetic state in r²SCAN, but in the hybrids only at saddles with a narrow gap. \"HSE06, relaxed\" is no single point, but has each structure converged again in HSE06. At each charge DFT relaxed starting structures about the site, and for a full shell that stayed there a learned potential proposed more. The lowest form at the site was taken, which needn't be the lowest in the cell. Where hops were searched, it then settled, step by step, into any lower minimum that it reaches with its electrons kept, either over less than 0.2 eV or, if that minimum is no hop away, by a way no higher than its lowest hop. Values are for the settled form unless they say otherwise. H was searched throughout one sphere, of radius 3.5 Å about an O, so its forms lie at different places. At +1 it's a hydroxyl. At −1 it was searched as H⁻ on metal, and separately as a hydroxyl beside two electrons that metals trap within 4.2 Å of the H, and a level takes the lower of those in each method unless it says otherwise. That second search mostly began by drawing two metals together as the O between them made way. It had no learned potential, hops or settling, so how fast its form arises is unknown, and charge 0 wasn't started from it. A formation energy has the Fermi level at the conduction edge, counts O from ½O₂ and H from ½H₂ at rest, and has Kumagai and Oba's correction for a charge's images. A level (q/q′) is the Fermi level at which those charges tie. Levels are counted from the same method's conduction edge in the perfect cell, with its atoms at rest, so a negative one is in the gap and a positive one in the band. That edge is at Γ, from a 2×2×2 mesh. Electrons that spread over more than a quarter of the atoms are the band's, and give no value. Atoms' shares and charges, lengths and harmonic wavenumbers are r²SCAN's. A free energy adds the ideal gas and three modes for each atom that comes or goes, and no other change in the film's vibrations or edges. To see whether the glass itself had relaxed, each full shell's form was undone, with any missing O put back in the best of up to 25 holes. A form one hop away wasn't, and may include such a gain. It's the end of one of the lowest few hops, and others may end lower. In, Ga and Zn count as bonded to O within 2.65, 2.35 and 2.5 Å, and to H within 2.45, 2.2 and 2.25. A bond to O is broken or made if it passes that by 0.15 Å on both sides. Coordinates are in Å from the O, the vacant site, the H or the middle of two H.", "film's_making": "The film is modelled by 8 cubic, periodic and stoichiometric cells of 168 atoms, with no surface and no hydrogen of their own. A learned potential cooled each from a melt, at 3 K/ps from 1,900 to 700 K, at no pressure. r²SCAN relaxed the cells to zero pressure, though a cube keeps a shear stress of about 1 GPa, and aged them: it put a vacancy (neutral, and +2) or a proton at each O, or a hydride beside each metal atom, relaxed, undid that and relaxed again, and kept any form that was over 0.04 eV lower with no O–O or metal–metal bond. A wider search can still find lower ones. A sputtered or ALD film isn't made so, and its structure may differ.", "known_errors": "At 34 sites r²SCAN's search was repeated with twice the effort and another seed. Of their 60 forms, 49 kept their energy within 0.05 eV. Seven came out lower, by up to 0.4 eV (about 30% of r²SCAN's gap), and four higher, by up to 0.75. Forms in five compositions were relaxed again in cells eight times as large, in r²SCAN at the lower cutoff and with no new search. Some bare vacancies then gave their electrons to the band, and fell by 0.4 to 1.5 eV (30% of r²SCAN's gap or more), so the small cell can hold forms that a film wouldn't. They were all three neutral ones whose filled level lay within 0.3 eV of the conduction edge, three of 13 from there to 0.7, and seven of nine at +1 within 0.6, but none of 13 deeper forms. With electrons kept at the defect, 39 levels moved by 0.05 eV (root mean square; 4% of that gap), and 81 formation energies by 0.06, but 20 others, in which more than five atoms move over 0.5 Å, by 0.18 (15%). At the same structures, 16 r²SCAN levels differed in VASP by 0.04 eV, and 40 formation energies by 0.07 (root mean squares; 3 and 5% of the gap). From each method's conduction edge, 29 levels lay on average 0.57 eV higher in r²SCAN than in the RPA with G₀W₀'s edge, and 0.40 higher in HSE06 (19 and 14% of G₀W₀'s gap). DD-PBE0's and HISS's differed from the RPA's by 2 and 5% of it (root mean squares), though their gaps are 17% wider. Those tests were made before the hydroxyl was searched at −1. With about twice the starts its energy stayed within 0.05 eV at 17 of 24 sites, fell at six, by up to 0.3 eV (about 25% of r²SCAN's gap), and rose at one, by 0.4. A site then also starts from the whole cell's other minima, which lowered about one in eight, by a median of 0.3 eV and up to 1.2. Others may be missed by as much. In cells eight times as large, 20 forms with two electrons trapped beside one H were relaxed again too. Five of the nine whose filled level lay over r²SCAN's conduction edge or within 0.3 eV of it gave them to the band, but none of 11 deeper ones. With their electrons kept, their levels moved by 0.05 eV (root mean square; 3% of r²SCAN's gap). With the hydroxyl, 13 r²SCAN levels differed in VASP by 0.02 eV (2% of the gap), and 11 lay on average 0.57 eV over the RPA's, HSE06's 0.36 over, DD-PBE0's 0.04 under and HISS's 0.06 over (19, 12, 1 and 2% of G₀W₀'s gap). The correction for images puts its whole charge at the H, which by a model of two point charges lowers its level by about 0.02 eV.", "lab_check": "We found no measured thermodynamic level or formation energy of this defect in an amorphous film, so those and their trends with composition are unchecked. r²SCAN and HSE06 make H a shallow donor in crystalline ZnO, In₂O₃ and β-Ga₂O₃, as H or muonium is observed to be, while DD-PBE0 and HISS put its (+1/−1) level 0.3 eV under β-Ga₂O₃'s conduction edge. In dense amorphous InGaZnO₄ each method makes the lowest H⁺ stabler than the lowest H⁻ up to the conduction edge, in all eight cells, and in HSE06 no neutral atom was stable at any of 58 sites, as measured carriers and muons imply. A hydroxyl beside two trapped electrons, which was searched after that check, is stabler than the cell's lowest H⁺ at the edge in one of them in DD-PBE0 and HISS, and in none in r²SCAN or HSE06. With no bar set, H⁻'s filled level there (at the 50 or so sites where it stood out from the valence band) was on average 27% shallower in HSE06 than a measured state that grows with H but may be OH's, and 3 to 6% deeper in HISS and DD-PBE0. Five of hydrogen's harmonic wavenumbers in crystalline ZnO and In₂O₃ were 5.3% from measured ones in r²SCAN (root mean square, with the stretches' anharmonicity taken out), which just misses our bar of 5%. HSE06's gap of amorphous InGaZnO₄ is 21% under measured ones, and DD-PBE0's and HISS's are 8 to 9% over.", "cell": {"atoms": "In24 Ga24 Zn24 O96", "side_Å": 12.9, "film's_density_g/cm³": 5.88}, "site": "cell 6, site 88, an O that was chosen at random, apart from its cell's others", "cell's_gap_eV": {"r²SCAN": 1.44, "HSE06": 2.57, "DD-PBE0": 3.51, "HISS": 3.5, "HSE06, relaxed": 2.64}, "calculated_static_permittivity_in_the_correction": 12.8, "charges": [{"charge": "+1", "starting_structures": "57, of which 13 went to another place or bonding", "hydrogen_is": "a hydroxyl", "hydrogen": [{"nearest_O_Å": 1.018, "next_O_Å": 1.54, "between_those_O_Å": 2.54, "nearest_O's_metals": "Ga at 1.89 Å (4 O), Zn at 2.03 Å (4 O), Zn at 2.13 Å (5 O)", "Bader_charge_e": 0.61}], "from_the_chosen_site_Å": 3.2, "film's_change": {"furthest_move": "O by 0.71 Å", "move_over_0.5_Å": "1 O", "bonds_broken": "1 Zn–O"}, "atoms_within_3.5_Å_xyz": "H 0.00 0.00 0.00; O 0.06 0.83 0.59; O -0.35 -1.32 -0.70; Ga -0.05 -0.09 2.24; Zn -1.34 1.99 -0.30; Zn -2.18 -1.05 0.06; Zn 1.74 1.83 -0.27; O 1.70 0.57 -1.79; In 0.01 -0.46 -2.63; O -1.49 -1.14 1.91; O 1.51 -1.09 1.93; In 1.31 -2.34 0.15; O -2.84 0.77 -0.31; O 0.24 3.04 -0.97; O -1.49 1.09 -2.73; O 2.68 1.51 1.44", "H's_wavenumbers_cm⁻¹": [2668, 1337, 1092], "formation_energy_eV": {"r²SCAN": -0.88, "HSE06": -0.67, "DD-PBE0": -0.27, "HISS": -0.29, "HSE06, relaxed": -0.64}, "of_which_the_images'_correction_in_r²SCAN_eV": 0.12}, {"charge": "0", "searched_without": "any start from the hydroxyl beside trapped electrons, which with one electron may be a form too, and the lowest", "starting_structures": "2, of which 2 gave electrons to the conduction band", "no_form": "r²SCAN found none here, and the hybrids weren't tried."}, {"charge": "−1", "searched_as": "H⁻ on metal", "starting_structures": "45, of which 5 went to another place or bonding and 7 gave electrons to the conduction band", "hydrogen_is": "H on metal", "hydrogen": [{"nearest_O_Å": 2.438, "its_metals": "Ga at 1.80 Å (4 O), In at 1.94 Å (4 O)", "Bader_charge_e": -0.47}], "from_the_chosen_site_Å": 2.82, "film's_change": {"furthest_move": "O by 0.67 Å", "move_over_0.5_Å": "3 O and 1 In", "bonds_broken": "2 In–O and 1 Ga–O", "bonds_made": "1 In–O, 1 Ga–O and 2 Zn–O"}, "atoms_within_3.5_Å_xyz": "H 0.00 0.00 0.00; Ga -1.32 -0.97 -0.75; In 0.01 -0.57 1.85; O -1.90 -1.14 1.02; O 2.45 0.42 0.62; O 0.52 2.13 -1.36; O 0.11 -1.78 -1.88; Ga 2.09 1.31 -0.95; O -2.17 0.53 -1.58; O 0.95 -2.35 1.10; In 2.18 -1.75 -0.42; O 2.40 -0.23 -1.99; O 0.72 0.89 3.13; Zn -0.08 3.46 0.04; In -0.92 1.72 -2.89", "H's_wavenumbers_cm⁻¹": [1258, 1139, 705], "highest_filled_Kohn–Sham_level_with_over_8%_on_H,_where_near_or_over_the_valence_edge_eV": {"r²SCAN": -1.14, "HSE06": -2.08, "DD-PBE0": -2.99, "HISS": -2.89, "HSE06, relaxed": -2.11}, "formation_energy_eV": {"r²SCAN": 1.39, "HSE06": 1.24, "DD-PBE0": 0.84, "HISS": 0.94, "HSE06, relaxed": 1.21}, "of_which_the_images'_correction_in_r²SCAN_eV": 0.1, "to_add_for_a_free_energy_eV": {"for its H, against 0.05 bar of H₂": {"100 °C": 0.31}}}, {"charge": "−1", "searched_as": "a hydroxyl beside two trapped electrons", "starting_structures": "93, of which 50 gave electrons to the conduction band, 10 went to another place or bonding and 2 trapped their charge elsewhere in the film", "hydrogen_is": "a hydroxyl", "hydrogen": [{"nearest_O_Å": 1.022, "next_O_Å": 1.54, "between_those_O_Å": 2.54, "nearest_O's_metals": "Ga at 1.90 Å (4 O), Zn at 2.03 Å (4 O), Zn at 2.15 Å (5 O)", "Bader_charge_e": 0.61}], "trapped_electrons": {"of_the_highest_filled_level": "In with 3 O has 30% (and gains 0.81 e)"}, "from_the_chosen_site_Å": 3.31, "film's_change": {"furthest_move": "In by 1.12 Å", "move_over_0.5_Å": "1 In and 4 O", "bonds_broken": "3 In–O, 1 Ga–O and 2 Zn–O", "bonds_made": "1 In–O, 1 Ga–O and 1 Zn–O"}, "atoms_within_3.5_Å_xyz": "H 0.00 0.00 0.00; O 0.04 0.87 0.54; O -0.42 -1.29 -0.72; Ga -0.05 0.08 2.27; Zn -2.19 -0.91 0.03; Zn -1.32 2.06 -0.38; Zn 1.75 1.85 -0.31; O 1.84 0.50 -1.74; O -1.47 -1.01 1.90; In 0.09 -0.42 -2.59; O 1.47 -0.96 2.11; In 0.56 -2.64 0.82; O -2.89 0.92 -0.33; O 0.26 3.06 -1.03; O -1.48 1.14 -2.70; O 2.53 1.65 1.51", "H's_wavenumbers_cm⁻¹": [2582, 1357, 1075], "trapped_electrons'_Kohn–Sham_level_eV": {"r²SCAN": 0.19, "HSE06": -0.16, "DD-PBE0": -0.9, "HISS": -0.39, "HSE06, relaxed": -0.5}, "formation_energy_eV": {"r²SCAN": 0.64, "HSE06": 0.53, "DD-PBE0": 0.21, "HISS": 0.53, "HSE06, relaxed": 0.42}, "of_which_the_images'_correction_in_r²SCAN_eV": 0.06, "relaxed_at_+1,_in_r²SCAN_at_the_lower_cutoff": {"over_the_form_given_at_+1_eV": -0.04, "film's_furthest_atom_from_its_first_place_Å": 0.76}}], "level_(+1/−1)_from_the_conduction_edge_eV": {"r²SCAN": 0.76, "HSE06": 0.6, "DD-PBE0": 0.24, "HISS": 0.41, "HSE06, relaxed": 0.53}, "that_level_with_each_form_at_−1_eV": {"searched as H⁻ on metal": {"r²SCAN": 1.13, "HSE06": 0.95, "DD-PBE0": 0.56, "HISS": 0.62, "HSE06, relaxed": 0.92}, "searched as a hydroxyl beside two trapped electrons": {"r²SCAN": 0.76, "HSE06": 0.6, "DD-PBE0": 0.24, "HISS": 0.41, "HSE06, relaxed": 0.53}}, "stable_charge_at_the_conduction_edge,_before_any_hop": {"r²SCAN": "+1", "HSE06": "+1", "DD-PBE0": "+1", "HISS": "+1", "HSE06, relaxed": "+1"}, "those_methods_agree_on_it": true, "notes": ["In the first form at −1, the film doesn't go back once the defect is undone, but in r²SCAN stays 0.05 eV over where it began.", "In the second form at −1, in r²SCAN and HSE06, the highest filled level lies over the conduction edge or within 0.3 eV of it, so in a larger cell the band may take its electrons."], "note_on_the_runs": "A run of rough relaxations has up to four, with the time of all and the steps of the longest.", "run_times": ["rough r²SCAN relaxations of a search, in our DFT code, 32 runs (168 to 169 atoms): 52 to 528 s each on 8 vCPUs (AMD EPYC, Intel Xeon).", "relaxations with a learned potential, and not DFT, 2 runs (169 atoms): 5 to 11 s each on one shared H100.", "r²SCAN relaxation and single point, in our DFT code, 6 runs (168 to 169 atoms): 164 to 416 s each on 8 vCPUs (AMD EPYC, Intel Xeon).", "single points in HSE06, DD-PBE0, HISS, with the search for lower states, in our DFT code, 3 runs (168 to 169 atoms): 41 to 45 s each on one H200.", "HSE06 relaxation and single point, in our DFT code, 3 runs (168 to 169 atoms): 21 to 33 s each on one H200.", "r²SCAN force constants by finite differences, in our DFT code, 3 runs (169 atoms): 192 to 1,243 s each on 8 vCPUs (AMD EPYC, Intel Xeon).", "the molecule H₂ in each method, in our DFT code (2 atoms): 149 s on 8 vCPUs (AMD EPYC).", "rough r²SCAN relaxations of a search, in our DFT code, 26 runs (168 to 169 atoms): 112 to 2,828 s each on 4 vCPUs (AMD EPYC, Intel Xeon).", "single points in HSE06, DD-PBE0, HISS, with the search for lower states, in our DFT code (169 atoms): 52 s on one H100.", "HSE06 relaxation and single point, in our DFT code (169 atoms): 38 s on one H100.", "single points in r²SCAN, HSE06, DD-PBE0, HISS, with the search for lower states, in our DFT code (168 atoms): 142 s on one H200.", "single points in HSE06, with the search for lower states, in our DFT code (168 atoms): 34 s on one H200."]}